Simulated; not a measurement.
{"formula": "GdAl", "space_group": "Pbcm", "property": "relaxed structure and formation energy", "method": {"name": "r²SCAN", "program": "dft", "known_error": "On alloys and other crystals with few anions or none in our tests, it missed measured formation enthalpies by 0.05 eV per atom and volumes by 1.5% on average. Its competing phases and elements may have used one too. Put on one zero, their energies agreed within 0.13 meV per atom in nine of ten, but about one magnetic run in fifty ended in another state."}, "notes": ["A learned potential took the relaxation's first steps, and DFT finished it. No distortion of lower symmetry was looked for, except any that an order of spins or orbitals brings, so the crystal may be unstable against one.", "The hull is built from a list of measured and predicted phases of these elements, in the same method. Most of those were relaxed by a learned potential and then loosely by DFT, which in a few left the potential's cell as it was.", "The states at the Fermi level are averaged over about 0.1 eV.", "A label such as Gd1 counts that element's sites, in the structure's order.", "The formation energy is relative to ferromagnetic hcp Gd and fcc Al.", "r²SCAN can choose the wrong magnetic order in a metal."], "caution": "Some of these results are doubtful; see the notes after them.", "structure": {"cell": {"a": 5.93, "b": 11.573, "c": 5.637}, "sites": [["Gd", "4d", 0.1087, 0.1672, 0.25], ["Gd", "4d", 0.3442, 0.4811, 0.25], ["Al", "4c", 0.5873, 0.25, 0], ["Al", "4d", 0.1557, 0.9002, 0.25]], "relaxed_in": "r²SCAN", "before_relaxation": {"source": "a calculated one from the Open Quantum Materials Database", "space_group": "Pbcm", "cell": {"a": 5.883, "b": 11.536, "c": 5.66}, "sites": [["Gd", "4d", 0.0974, 0.1671, 0.25], ["Gd", "4d", 0.3374, 0.4858, 0.25], ["Al", "4c", 0.5682, 0.25, 0], ["Al", "4d", 0.1631, 0.9005, 0.25]]}}, "values": {"formation_energy_eV_per_atom": -0.445, "energy_above_hull_meV_per_atom": 26, "cohesive_energy_eV_per_atom": 4.25, "band_gap_eV": 0.0, "states_at_fermi_level_per_eV_per_atom": 0.58, "unenhanced_sommerfeld_coefficient_mJ_per_K2_per_mol_of_atoms": 1.37, "density_g_per_cm3": 6.33, "volume_Å3_per_atom": 24.18, "magnetic_order": "ferromagnetic", "kind_of_order_is_decided_in_this_method": false, "net_moment_μB_per_formula_unit": 7.66, "dimensions_of_bonding": 3, "is_polar": false, "nearest_neighbours_Å": {"Al–Al": 2.71, "Gd–Al": 3.1}, "neighbours": {"Gd1": "8 Al at 3.10 to 3.53 Å and 5 Gd (2 at 3.41, 1 at 3.44 and 2 at 3.58 Å)", "Gd2": "8 Al at 3.11 to 3.44 Å and 5 Gd (2 at 3.40, 1 at 3.44 and 2 at 3.58 Å)", "Al1": "4 Al (2 at 2.71 and 2 at 2.82 Å) and 8 Gd at 3.31 to 3.53 Å [icosahedron]", "Al2": "2 Al at 2.71 Å (63° apart) and 8 Gd at 3.10 to 3.33 Å"}, "lowest_mixture_of_other_formulas": [{"formula": "Gd3Al2", "space_group": "P4_2/mnm", "share_of_atoms": 0.625, "formation_energy_eV_per_atom": -0.413, "structure_is_by_analogy": true}, {"formula": "GdAl2", "space_group": "Fd-3m", "share_of_atoms": 0.375, "formation_energy_eV_per_atom": -0.568, "structure_is_from": "the Materials Project"}], "energy_above_that_mixture_meV_per_atom": 26}, "measured": ["Measured: density 6.374 g/cm³ (rhombic, X-ray density)."], "notes_on_the_results": {"notes": ["Another structure of this formula, in space group Cmcm, lies 4 meV per atom below the crystal, which counts as a tie, and its volume is about 3% larger.", "The relaxed crystal is itself among the listed phases, one built by analogy with a form of TbAl.", "The magnetic order is undecided, since the lowest states are too close to rank with confidence."]}, "run_times": {"relaxation_and_ground_state": ["r²SCAN single point (16 atoms, 24 k-points, spin-polarised): 38 s on 4 vCPUs (AMD EPYC).", "r²SCAN single point, 26 runs (spin-polarised): from 16 s (16 atoms, 144 k-points, light settings) to 40 s (32 atoms, 72 k-points, light settings) on 16 vCPUs (AMD EPYC), summing to 11 min.", "r²SCAN relaxation, 2 runs (spin-polarised): 36 s (16 atoms, 100 k-points, 6 steps) and 43 s (32 atoms, 60 k-points, 5 steps) on 16 vCPUs (AMD EPYC).", "r²SCAN single point with band energies (16 atoms, 216 k-points, bands at 107 k-points, spin-polarised): 43 s on 16 vCPUs (AMD EPYC).", "Together these used 3.6 vCPU-hours."]}}